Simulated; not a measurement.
{"formula": "K3Mg2US6", "space_group": "C2/m", "property": "magnetic ordering temperature, exchange couplings and magnons", "method": {"name": "r²SCAN fit to collinear orders' energies, with a classical Monte Carlo", "program": "The DFT code and UppASD 6.0.2", "known_error": "Our tests had too few crystals with such spins to give its error."}, "notes": ["These values belong to the calculated collinear order, which may well not be the real one, and another order would have others.", "The couplings are from the energies of collinear orders, with the relaxed crystal held. 10 runs were made, in cells of up to 24 atoms. The k-meshes have 18 to 24 points.", "The Curie–Weiss temperature is much rougher than an ordering temperature, and can have the wrong sign where couplings compete.", "With the same couplings, quantum spins S would have mean-field and Curie–Weiss temperatures (S + 1)/S times as large as these classical ones.", "The remaining notes are on the crystal's structure and ground state.", "A partly filled 5f shell has several states in r²SCAN, and a calculation can end in one that is up to 0.1 eV per atom above the lowest, with another gap and another ranking of the magnetic orders.", "The ground state's moments on uranium are the spins alone, without the orbital moments that spin–orbit coupling brings. The real moments on uranium, and their order, may be quite different, or they may vanish.", "r²SCAN puts the filled 5f levels of uranium too high and the empty ones too low, so the real gap may be much wider than r²SCAN's.", "With spin–orbit coupling a gap in r²SCAN is usually too narrow, so it needn't be nearer the real one than the gap without.", "r²SCAN can choose the wrong magnetic order, or give one to a crystal that really has none."], "caution": "Some of these results are doubtful; see the notes after them.", "values": {"curie_temperature_K": null}, "structure": {"cell": {"a": 6.729, "b": 11.659, "c": 7.631, "beta": 107.04}, "sites": [["K", "2a", 0, 0, 0], ["K", "4g", 0, 0.3305, 0], ["Mg", "4h", 0, 0.1664, 0.5], ["U", "2d", 0, 0.5, 0.5], ["S", "4i", 0.2355, 0, 0.6963], ["S", "8j", 0.2304, 0.3349, 0.6954]], "relaxed_in": "r²SCAN", "starting_structure": "a calculated one from the Alexandria database"}, "ground_state": {"method": "r²SCAN", "program": "dft", "energy_above_hull_meV_per_atom": 4, "magnetic_order": "ferromagnetic", "kind_of_order_is_decided_in_this_method": false}, "notes_on_the_results": {"notes": ["Because of the f moments of U, none of the figures below is given as a value.", "They are fitted to E = −Σ J e·e over pairs of unit vectors, so a positive J favours parallel spins. There are 5 couplings, out to 9.4 Å, which take in those of longer bonds. They have as many terms as there are energies, so nothing tests the fit. The spins are U 1.0 μB, by the orders' net moments. Spin–orbit coupling is left out, and the functional describes the f moments of U badly, so what follows may be far from the truth. One of the orders lies 0.23 meV per spin below the calculated order.", "The chief couplings in meV, each with the first atom's number of such neighbours: U–U −0.04 (2 at 6.73 Å), −0.01 (4 at 6.73 Å), 0.00 (2 at 7.63 Å), −0.05 (2 at 8.57 Å), −0.01 (4 at 9.41 Å).", "All of one atom's couplings add up to: U −0.29 meV.", "Cooled in UppASD, the model ends in a spiral with a period of about 12 Å, 0.24 meV per spin below this order. In that state the U–U pairs at 6.73 Å that are parallel in this order have a mean cosine of −0.29, and the U–U pairs at 8.57 Å that are parallel in this order have a mean cosine of −0.84.", "In a classical Monte Carlo (UppASD) the cooled state orders at 0.44 K, against 0.75 K in mean field. That state isn't the collinear order that was calculated. The order's stiffness depends on distant couplings, which stand in for all longer ones, so the Monte Carlo's figure is rough. The Curie–Weiss temperature is −1.1 K for these classical spins.", "The remaining notes are on the crystal's structure and ground state.", "The magnetic order is undecided, since the lowest states are too close to rank with confidence."]}, "run_times": {"this_property": ["r²SCAN single point, 10 runs (24 atoms, spin-polarised): from 8 s to 22 s (both of those: 24 k-points) on 16 vCPUs, summing to 2.5 min.", "UppASD, classical Heisenberg Monte Carlo temperature scan with the model's ground state (1 spin and 7 couplings per cell, supercells of some thousands of spins): 44 s on 16 vCPUs (AMD EPYC).", "Together these used 52 vCPU-minutes."]}}